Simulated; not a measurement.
{"formula": "RaSr3Br8", "space_group": "I4/mmm", "property": "electric field gradients and quadrupole couplings", "method": {"name": "r²SCAN+rVV10", "program": "dft", "known_error": "In our tests on 74 crystals, 83 quadrupole couplings of various elements lay typically 10% from the measured ones, and within 25% four times in five, though small ones can be far off."}, "notes": ["The gradients are for atoms at rest. Vzz is the tensor's principal value of largest size. A coupling is the size of eQVzz/h, for the isotope's tabulated quadrupole moment Q (Stone, IAEA, INDC(NDS)-0833, 2021). A site's number counts its element's sites in the structure's order.", "We haven't compared a gradient at Ra with measurement, so the known error doesn't cover it.", "The values leave out spin–orbit coupling.", "The remaining notes are on the crystal's structure and ground state.", "Nearly all the compounds of Ra from which the hull is built are copies of like elements' compounds, so a missing competing phase is likelier than usual.", "The gap of a halide in r²SCAN+rVV10 is typically 25 to 35% too narrow, by our tests."], "values": {"sites": {"Ra": {"Vzz_1e21_V_per_m2": 0.013, "asymmetry": 0.0}, "Sr1": {"Vzz_1e21_V_per_m2": -0.85, "asymmetry": 0.0, "isotope": "87Sr", "quadrupole_coupling_size_MHz": 6.27, "highest_NQR_line_MHz": 1.05}, "Sr2": {"Vzz_1e21_V_per_m2": 0.47, "asymmetry": 0.0, "isotope": "87Sr", "quadrupole_coupling_size_MHz": 3.44, "highest_NQR_line_MHz": 0.574}, "Br": {"Vzz_1e21_V_per_m2": -3.11, "asymmetry": 0.17, "Vzz_axis": "towards a neighbouring Ra", "isotope": "79Br", "quadrupole_coupling_size_MHz": 23.2, "highest_NQR_line_MHz": 11.7}}}, "structure": {"cell": {"a": 7.485, "c": 14.949}, "sites": [["Ra", "2a", 0, 0, 0], ["Sr", "2b", 0, 0, 0.5], ["Sr", "4d", 0, 0.5, 0.25], ["Br", "16m", 0.2424, 0.2424, 0.3714]], "relaxed_in": "r²SCAN+rVV10", "starting_structure": "a guess, made by putting other elements into another crystal's structure, with its cell estimated from like compounds, by learned potentials and a fit to DFT's volumes"}, "ground_state": {"method": "r²SCAN+rVV10", "program": "dft", "energy_above_hull_meV_per_atom": 33, "magnetic_order": "none"}, "notes_on_the_results": {"notes": ["By Löwdin's projections, Br's p orbital along the axis of Vzz holds 1.82 electrons, and the two across it 1.82 each on average. These counts move charge from anions to cations, so they compare only between sites with like neighbours, and to about 0.03 electron. In our tests an imbalance of under 0.2 electron followed the gradient poorly."]}, "run_times": {"this_property": ["r²SCAN+rVV10 single point with electric field gradients (12 atoms, 5×5×5 k-mesh): 20 s on 4 vCPUs (AMD EPYC).", "r²SCAN+rVV10 single point (12 atoms, 5×5×5 k-mesh): 31 s on 4 vCPUs (AMD EPYC).", "Together these used 3.4 vCPU-minutes."]}}